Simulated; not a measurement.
{"formula": "ZnGeO3", "space_group": "R-3", "property": "phonon spectrum", "method": {"name": "harmonic phonons by finite displacements in r²SCAN", "program": "The DFT code for the forces and phonopy 4.13 for the interpolation, with our own scripts for the force constants and sums", "known_error": "In our tests of r²SCAN on insulators without moments, the highest optical frequency at Γ, without any longitudinal shift, was typically 1.3% from the measured one (91 crystals) and the entropy at 298 K 1.2% (62), with nine in ten within about 6 and 4%, but one soft polar mode was 30% too low."}, "notes": ["The force constants are from frozen waves at 8 distinct wavevectors, on a superlattice that is at least 14 Å across.", "The LO–TO splitting is from Born charges and ε∞ found by perturbation theory with r²SCAN.", "The optical frequencies at Γ are without the shift of the longitudinal modes.", "The sums over the modes are given whether or not the crystal survives to each temperature, and leave out anharmonicity and thermal expansion.", "An instability between the calculated wavevectors could be missed, as could a weak one to a uniform strain.", "The Debye temperature is that of a Debye spectrum with the same mean frequency, and can lie far from the usual one, which rests on the sound waves.", "The dispersion's lines are in the reciprocal axes of the conventional cell, and run from Γ up to the wave that doubles the primitive cell. A point with * is interpolated, which is least sure for the lowest branches, and can make a real mode imaginary. At ζ = 0 the longitudinal modes have their shift for that direction.", "Wavevectors q are in the reciprocal axes of the conventional cell.", "The remaining notes are on the crystal's structure and ground state.", "The gap in r²SCAN is typically 20 to 30% too narrow, by our tests."], "caution": "The crystal's structure or ground state is in some doubt; see the notes after the results.", "values": {"has_imaginary_modes": false, "highest_frequency_cm-1": 721, "optical_frequencies_at_gamma_cm-1": [132, 170, 184, 184, 202, 202, 215, 301, 301, 346, 346, 359, 359, 422, 440, 451, 451, 484, 484, 534, 570, 570, 599, 654, 701, 701, 708], "highest_longitudinal_frequency_at_gamma_cm-1": 709, "frequencies_at_zone_boundary_cm-1": {"q = (0, 0, 3/2)": [64, 64, 127, 138, 138, 186, 193, 234, 234, 235, 305, 305, 357, 357, 363, 363, 425, 443, 461, 461, 470, 470, 598, 598, 600, 649, 685, 685, 701, 716], "q = (1/2, 0, 1/2)": [100, 109, 117, 130, 147, 170, 196, 200, 216, 261, 295, 313, 335, 360, 366, 376, 387, 446, 472, 475, 497, 518, 551, 587, 594, 614, 696, 704, 706, 707], "q = (0, 1/2, 1)": [112, 118, 129, 139, 156, 162, 167, 203, 223, 246, 300, 305, 337, 369, 373, 386, 403, 405, 460, 475, 528, 529, 568, 601, 621, 624, 629, 700, 701, 717]}, "dispersion_cm-1": {"(ζ, 0, 0)": {"ζ = 0": [0, 0, 0, 132, 170, 184, 184, 202, 209, 215, 301, 301, 346, 359, 359, 392, 422, 440, 451, 451, 484, 534, 568, 570, 599, 654, 701, 701, 708, 709], "ζ = 3/4": [78, 110, 122, 136, 157, 175, 190, 207, 214, 232, 304, 310, 350, 358, 364, 391, 395, 427, 466, 469, 507, 526, 562, 586, 616, 623, 672, 695, 705, 716], "ζ = 3/2": [112, 118, 129, 139, 156, 162, 167, 203, 223, 246, 300, 305, 337, 369, 373, 386, 403, 405, 460, 475, 528, 529, 568, 601, 621, 624, 629, 700, 701, 717]}, "(ζ, ζ, 0)": {"ζ = 0": [0, 0, 0, 132, 170, 184, 184, 202, 209, 215, 301, 301, 346, 359, 359, 392, 422, 440, 451, 451, 484, 534, 568, 570, 599, 654, 701, 701, 708, 709], "ζ = 1/3*": [101, 121, 132, 141, 150, 159, 179, 192, 200, 289, 292, 306, 347, 355, 365, 381, 388, 436, 442, 495, 504, 524, 567, 580, 602, 625, 665, 700, 706, 716], "ζ = 1/2": [112, 118, 129, 139, 156, 162, 167, 203, 223, 246, 300, 305, 337, 369, 373, 386, 403, 405, 460, 475, 528, 529, 568, 601, 621, 624, 629, 700, 701, 717]}, "(0, 0, ζ)": {"ζ = 0": [0, 0, 0, 132, 184, 184, 202, 202, 215, 269, 301, 301, 346, 346, 359, 359, 440, 441, 451, 451, 484, 484, 570, 570, 599, 648, 701, 701, 708, 709], "ζ = 3/4*": [41, 41, 115, 132, 158, 158, 207, 223, 223, 258, 300, 300, 354, 354, 361, 361, 431, 444, 450, 450, 485, 485, 582, 582, 598, 648, 694, 694, 704, 713], "ζ = 3/2": [64, 64, 127, 138, 138, 186, 193, 234, 234, 235, 305, 305, 357, 357, 363, 363, 425, 443, 461, 461, 470, 470, 598, 598, 600, 649, 685, 685, 701, 716]}}, "density_of_states": {"bin_width_cm-1": 40, "percent_of_modes": [0, 1, 6, 9, 9, 6, 2, 7, 5, 11, 4, 5, 6, 5, 6, 5, 3, 11, 0]}, "mean_frequency_cm-1": 388, "mean_frequency_by_element_cm-1": {"Zn": 175, "Ge": 285, "O": 494}, "debye_temperature_of_the_mean_frequency_K": 745, "widest_gap_cm-1": 10, "branch_groups": [{"branches": 12, "range_cm-1": [0, 320], "kinetic_energy_percent": {"Zn": 47, "Ge": 31, "O": 22}}, {"branches": 18, "range_cm-1": [330, 721], "kinetic_energy_percent": {"O": 85, "Ge": 13}}], "zero_point_energy_meV_per_atom": 72.2, "vibrational_free_energy_meV_per_atom": {"50 K": 72, "100 K": 71, "200 K": 63, "298 K": 49, "600 K": -30, "1000 K": -189}, "vibrational_entropy_J_per_K_mol_atoms": {"50 K": 0.8, "100 K": 3.7, "200 K": 10.8, "298 K": 17.3, "600 K": 31.9, "1000 K": 44.0}, "isochoric_heat_capacity_J_per_K_mol_atoms": {"50 K": 2.2, "100 K": 6.7, "200 K": 14.0, "298 K": 18.3, "600 K": 22.9, "1000 K": 24.2}, "isochoric_specific_heat_at_298_K_J_per_g_K": 0.493, "mean_on_site_force_constant_N_per_m": {"Zn": 146, "Ge": 437, "O": 253}, "rms_displacement_along_one_axis_at_298_K_Å": {"Zn": 0.078, "Ge": 0.06, "O": 0.071}, "rms_displacement_along_one_axis_at_0_K_Å": {"Zn": 0.042, "Ge": 0.033, "O": 0.051}, "rms_displacement_by_axis_at_298_K_Å": {"Zn": {"c": 0.085, "perpendicular to c": 0.074}, "Ge": {"c": 0.066, "perpendicular to c": 0.056}, "O": {"c": 0.076, "perpendicular to c": 0.068}}}, "structure": {"cell": {"a": 4.966, "c": 13.852}, "sites": [["Zn", "6c", 0, 0, 0.1326], ["Ge", "6c", 0, 0, 0.3437], ["O", "18f", 0.015, 0.3765, 0.9237]], "relaxed_in": "r²SCAN", "starting_structure": "a calculated one from the Materials Project"}, "ground_state": {"method": "r²SCAN", "program": "dft", "energy_above_hull_meV_per_atom": 16, "magnetic_order": "none"}, "notes_on_the_results": {"notes": ["The zone's boundary is listed only where a wave doubles the cell. The softest mode there has 50% of its kinetic energy on Ge, 27% on O and 23% on Zn, and moves the atoms mostly perpendicular to c. Ge moves furthest.", "The remaining notes are on the crystal's structure and ground state.", "Learned potentials relaxed some other structures of this formula and put them higher, and DFT didn't calculate them, so one may still be lower."]}, "run_times": {"this_property": ["r²SCAN single point, 11 runs (10 atoms, 256 k-points): 9 to 24 s each on 4 vCPUs (AMD EPYC), summing to 3.8 min.", "r²SCAN single point, 97 runs: from 8 s (20 atoms, 128 k-points) to 32 s (40 atoms, 64 k-points) on 16 vCPUs (AMD EPYC), summing to 33 min.", "r²SCAN DFPT permittivity and Born charges with their ground state (10 atoms, 98 k-points, further k-points of its own for the field's response): 6 s on 16 vCPUs (AMD EPYC).", "phonopy, phonon spectrum and thermal properties from given force constants (10 atoms): 5 s on 4 vCPUs (AMD EPYC).", "phonopy, phonon density of states from given force constants (10 atoms): 3 s on 4 vCPUs (AMD EPYC).", "phonopy, phonon dispersion from given force constants (10 atoms): 1 s on 4 vCPUs (AMD EPYC).", "Together these used 9.1 vCPU-hours."]}}